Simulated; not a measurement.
{"formula": "Mg6MnSe8", "space_group": "Fm-3m", "property": "altermagnetism and spin splitting", "method": {"name": "r²SCAN", "program": "dft", "known_error": "Its classing of a given order agreed with a second analysis for all 137 antiferromagnets in our tests, so it is as sure as the calculated order and structure."}, "notes": ["The remaining notes are on the crystal's structure and ground state.", "r²SCAN can choose the wrong magnetic order, or give one to a crystal that really has none."], "caution": "The crystal's structure or ground state is in some doubt; see the notes after the results.", "structure": {"cell": {"a": 10.858}, "sites": [["Mg", "24d", 0, 0.25, 0.25], ["Mn", "4a", 0, 0, 0], ["Se", "8c", 0.25, 0.25, 0.25], ["Se", "24e", 0.2344, 0, 0]], "relaxed_in": "r²SCAN", "starting_structure": "a calculated one from the Alexandria database"}, "values": {"is_altermagnet": false, "largest_spin_moment_within_a_sphere_μB": 3.37}, "ground_state": {"method": "r²SCAN", "program": "dft", "energy_above_hull_meV_per_atom": 29, "magnetic_order": "antiferromagnetic"}, "notes_on_the_results": {"notes": ["In the calculated order, spins are opposed in 2/3 of the Mn–Mn pairs at 7.68 Å and in none at 10.86 Å. The real crystal's pattern can be another.", "It isn't an altermagnet, since a translation takes one spin's atoms to the other's, which makes the two spins' bands the same at every k-point. None of the orders that were searched is one.", "The remaining notes are on the crystal's structure and ground state.", "Without a U, the gap in r²SCAN of a compound with moments on an open d shell can be several times too narrow."]}}